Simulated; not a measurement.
{"formula": "RbTmO2", "space_group": "R-3m", "property": "effective masses", "method": {"name": "r²SCAN without spin–orbit coupling or phonons, as the bare bands' conductivity masses, averaged over each edge's carriers at 300 K", "program": "Our DFT code and BoltzTraP2 26.3.1", "known_error": "We have no test with 4f electrons in the core, and in our tests against HSE06 with spin–orbit coupling, r²SCAN's mean masses were 8% off for the electrons of 12 semiconductors and 13% off for the holes of nine, which were mostly too light."}, "notes": ["A carrier's mass is the harmonic mean over directions.", "The distance to the next band is the least at one k-point, among the states within 0.1 eV of the edge.", "Real 4f levels, which are left out, can lie within the gap, and then take the place of a band edge.", "Coordinates of k are in the reciprocal axes of the conventional cell.", "The remaining notes are on the crystal's structure and ground state.", "Tm is calculated as trivalent, with its 4f electrons held in the core, so their moment and levels are left out. Its PAW file is pslibrary's, regenerated with an added f projector that was set by agreement with VASP.", "Tm's empty 4f level may really lie below the conduction band, and narrow the gap.", "The gap in r²SCAN is usually too narrow, unless a real 4f level lies inside it."], "structure": {"cell": {"a": 3.413, "c": 19.455}, "sites": [["Rb", "3a", 0, 0, 0], ["Tm", "3b", 0, 0, 0.5], ["O", "6c", 0, 0, 0.2244]], "relaxed_in": "r²SCAN", "starting_structure": "a measured one from the Crystallography Open Database"}, "values": {"electron_mass_mₑ": 0.57, "electron_masses_by_direction_mₑ": {"in the ab plane": 0.53, "along c": 0.66}, "electron_density_of_states_mass_mₑ": 1.3, "effective_density_of_conduction_states_at_300_K_per_cm3": 3.7e+19, "conduction_bottom_at": "zone-boundary point k = (0, 0.5, 1)", "distance_to_the_next_conduction_band_eV": 2.66, "hole_mass_mₑ": 2.0, "hole_masses_by_direction_mₑ": {"in the ab plane": 1.7, "along c": 3.3}, "hole_density_of_states_mass_mₑ": 6.7, "effective_density_of_valence_states_at_300_K_per_cm3": 4.4e+20, "valence_top_at": "Γ", "distance_to_the_next_valence_band_eV": 0.0}, "ground_state": {"method": "r²SCAN", "program": "our DFT code", "energy_above_hull_meV_per_atom": 0, "magnetic_order_without_4f_moments": "none"}, "notes_on_the_results": {"notes": ["Two bands meet at the valence top."]}, "run_times": {"this_property": ["Our DFT code, r²SCAN single point with band energies, 5 runs (4 atoms, 196 k-points): from 7 s (bands at 98 k-points) to 9 s (bands at 320 k-points) on 4 vCPUs (AMD EPYC), summing to 42 s.", "BoltzTraP2, band interpolation and Boltzmann transport (4 atoms, 4 bands, 605 irreducible k-points): 11 s on 4 vCPUs (AMD EPYC).", "Together these used 3.5 vCPU-minutes."]}}